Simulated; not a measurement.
{"formula": "EuSc3(BO3)4", "space_group": "C2/c", "property": "Mössbauer parameters", "of": {"nucleus": "151Eu"}, "method": {"name": "r²SCAN", "program": "dft", "known_error": "In our tests its isomer shifts missed 26 measured ones by 1.3 mm/s on average, of a range of 14."}, "notes": ["The parameters are for atoms at rest. Velocities are for the γ ray of 21.54 keV. The coupling is eQVzz, for the ground level's tabulated quadrupole moment Q of +903 mb (Stone, IAEA, INDC(NDS)-0833, 2021).", "The isomer shift is against EuF₃, from the density at the nucleus by a straight line that is fitted to the measured shifts of 26 sites. It spreads the shifts of Eu(II) about half as widely again as they are measured. For Eu(III) it has held only in oxides and a fluoride. Beside Cl and Br, r²SCAN left that ion partly divalent, and its shift 4 mm/s too low. We haven't compared this nucleus's calculated couplings with measured ones.", "Spin–orbit coupling is left out, which can move the gradients at and beside Eu. In our tests it moved some heavy elements' by next to nothing, and Bi's in Bi₂Se₃ by over half.", "The gradients are those of the magnetic state, whose order, uneven filling of the orbitals or slight distortion can give a site a gradient or an asymmetry that the structure's symmetry forbids.", "The remaining notes are on the crystal's structure and ground state.", "r²SCAN puts Eu's filled 4f levels too high, which narrows the gap of a compound of divalent Eu or closes it, and its volume can be 5% too small. It also binds trivalent Eu too weakly, by about 0.6 eV for each Eu atom beyond its usual error, in our test against measurement.", "Beside the open 4f shell of trivalent Ce, Eu or Yb, the gap in r²SCAN usually opens at the 4f levels, and was 4 to 8 times too narrow in our tests on five oxides.", "r²SCAN can choose the wrong magnetic order, or give one to a crystal that really has none."], "caution": "The crystal's structure or ground state is in some doubt; see the notes after the results.", "values": {"sites": {"Eu": {"isomer_shift_mm_per_s": 0.3, "quadrupole_coupling_mm_per_s": null}}}, "structure": {"cell": {"a": 7.599, "b": 9.876, "c": 12.04, "beta": 105.32}, "sites": [["Eu", "4e", 0, 0.0421, 0.25], ["Sc", "4e", 0, 0.5703, 0.25], ["Sc", "8f", 0.0479, 0.2493, 0.5272], ["B", "8f", 0.2023, 0.3026, 0.2253], ["B", "8f", 0.2422, 0.0239, 0.9977], ["O", "8f", 0.065, 0.2382, 0.1465], ["O", "8f", 0.0928, 0.0869, 0.9263], ["O", "8f", 0.1171, 0.4036, 0.932], ["O", "8f", 0.1665, 0.2787, 0.7057], ["O", "8f", 0.2095, 0.4401, 0.2412], ["O", "8f", 0.2526, 0.3847, 0.5051]], "relaxed_in": "r²SCAN", "starting_structure": "a measured one from the Crystallography Open Database"}, "ground_state": {"method": "r²SCAN", "program": "dft", "energy_above_hull_meV_per_atom": 11, "magnetic_order": "ferromagnetic", "kind_of_order_is_decided_in_this_method": false}, "notes_on_the_results": {"notes": ["At Eu the calculation gives a quadrupole coupling eQVzz of +9.86 mm/s, from Vzz = +7.85 at 50° to its shortest bond (to O) and η = 0.80, with Vzz in 10²¹ V/m².", "No quadrupole coupling is given as a value, since the f shell isn't half full, and this calculation can't be relied on for which of its orbitals are filled.", "No hyperfine field is given, since in our tests at Eu and Gd its contact part was 3 to 8 times the whole measured field.", "The remaining notes are on the crystal's structure and ground state.", "Its Eu has a moment of about 6 μB, which marks it as trivalent, or nearly so. The real trivalent ion has no moment in its ground state, since its orbital moment, which is left out here, cancels its spin. r²SCAN also puts its one empty majority-spin 4f level at or just above the Fermi level, which closes any real gap or makes it far too narrow.", "The magnetic order is undecided, since the lowest states are too close to rank with confidence."]}, "run_times": {"this_property": ["r²SCAN single point with electric field gradients (40 atoms, 96 k-points, spin-polarised): 1.9 min on 16 vCPUs (AMD EPYC)."]}}